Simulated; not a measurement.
{"material": "Im-3m W(111) on Pm-3m SrMg(111)", "family": "joints between two conductors", "design": {"substrate": "SrMg", "film": "W", "fit": 1}, "method": "One abrupt interface between two stoichiometric slabs in vacuum, at 0 K, with the film strained to the substrate. Indices are on the axes of each space group's standard setting. Each crystal was relaxed beforehand in r²SCAN+rVV10 in VASP. The learned potential PET-MAD ranked its faces and endings, and with D3 chose the arrangement, and but for magnetic metals and some other magnets set the film's thinning and inner displacements and each slab's far face, which DFT holds as they are. r²SCAN+rVV10 in our DFT code (PAW, 480 eV, dipole correction) relaxed up to 6 Å on each side of the interface, and the same atoms of each slab alone, for up to three pairs of endings. The values are those of the pair with the highest work of separation less the cost of its two cuts, which is the potential's less what the bare slabs gain in DFT.", "check_against_measurements": {"summary": "The works were compared with published values for 30 pairs. The 6 pairs of solid elements, whose values rest on estimated surface energies, were 0.27 J/m² off (root mean square), but the 24 of a metal on a carbide, nitride or boride, mostly measured as liquid drops and then raised by 28% (the median by which the solid metals' calculated surface energies exceed their liquids' measured surface tensions), were 1.3 J/m² too high on average, and their differences hardly beat predicting none (1.15 against 1.26 J/m²). The work functions of 41 faces, nearly all of elements, were 0.31 eV off, and 0.11 eV too low on average. Works between other compounds, and the distance, are unchecked. About a fifth of the library was added after this comparison: most of its magnets, ordered alloys and semimetals, every crystal of over 24 atoms, and those with Pr, Nd or a noble gas.", "properties": {"work of separation": {"bar": "missed, with an error in a change of 1.18 J/m², against a bar of 0.45 and 1.44 for predicting no change", "least_change_taken_as_resolved": "1.45 J/m²"}, "contact potential": {"bar": "missed, with an error in a change of 0.41 eV, against a bar of 0.30 and 0.82 for predicting no change", "least_change_taken_as_resolved": "0.45 eV"}}}, "warnings": ["Nothing tests how far the two crystals would react in time, or whether this interface could be grown. Other faces, endings or oxygen contents can give very different values."], "caution": "Some of these results are doubtful; see the notes after them.", "substrate": {"formula": "SrMg", "space_group": "Pm-3m", "lattice_lengths_A": [4.179, 4.179, 4.179], "face": "(111)", "cells_in_the_ending": 1, "outer_planes_before_relaxing": "Mg, Sr at 1.2 Å, Mg at 2.4 Å", "on_the_relaxed_bare_face": "each element's outermost atom lies at a depth of 0.0 Å for Mg and 0.8 Å for Sr", "bare_work_function_eV": 2.98}, "film": {"formula": "W", "space_group": "Im-3m", "lattice_lengths_A": [3.159, 3.159, 3.159], "face": "(111)", "cells_in_the_ending": 1, "outer_planes_before_relaxing": "W, W at 0.9 Å, W at 1.8 Å, W at 2.7 Å", "note": "The lattice lengths are the unstrained crystal's, and the bare levels the strained film's.", "bare_work_function_eV": 4.26}, "fit": "7 cells of W(111) on 4 of SrMg(111), with [12-3] along [10-1], in 121.0 Å² and 131 atoms; the film is strained by +0.0% and +0.0% in the plane and +0.2% along its normal", "values": {"work_of_separation_J_per_m2": 2.7, "shortest_distance_across_A": 2.66, "contact_potential_eV": 1.28}, "standard_errors": {}, "definitions": {"work_of_separation_J_per_m2": "The energy to part the interface into two relaxed slabs, with the film still strained.", "shortest_distance_across_A": "The shortest distance between an atom of the substrate and one of the film.", "contact_potential_eV": "The film's work function less the substrate's, on the bare faces that join."}, "search": ["the learned potential PET-MAD, with D3's dispersion, relaxed 32 placings of 2 pairs of endings, and has a work of separation of 2.91 J/m² for this one", "SrMg ends, before relaxing and in one cell of its face, in Mg, Sr at 1.2 Å, Mg at 2.4 Å"], "other_endings": ["in the same DFT with SrMg ending in Sr, Mg at 1.2 Å, Sr at 2.4 Å, which ranks 0.65 J/m² behind: contact potential +1.76 eV and work of separation 2.04 J/m², with a bare work function of 2.50 eV for SrMg and W–Mg nearest across (its joined cell's furthest atom, of Mg, moved 1.22 Å; less sure, for a rearranged joined cell and a slab that may have changed form)"], "bonding": "shortest distance across 2.66 Å (W–Mg, the film's atom first); contacts within 1.17 times their covalent radii and 0.7 Å of both atoms' shortest: W–Mg 28.9 per nm² at 2.66–3.35 Å, W–Sr 8.3 per nm² at 3.27–3.67 Å", "structure": {"cell_A": [[11.82, 0.0, 0.0], [-5.91, 10.237, 0.0], [0.0, 0.0, 35.84]], "symbols": "Sr Mg Sr Mg Sr Mg Sr Mg Sr Mg Sr Mg Sr Mg Sr Mg Sr Mg Sr Mg Sr Mg Sr Mg Sr Mg Sr Mg Sr Mg Sr Mg Sr Mg Sr Mg Sr Mg Sr Mg W W W W W W W W W W W W W W W W W W W W W W W W W W W W W W W W W W W W W W W W W W W W W W W W W W W W W W W W W W W W W W W W W W W W W W W W W W W W W W W W W W W W W W W W W W W", "substrate_atoms": 40, "positions_from_the_learned_potential_A": [[2.96, 1.7, 6.74], [-5.9, 10.24, 8.1], [0.0, 3.41, 9.13], [2.96, 1.7, 10.28], [5.91, 10.23, 11.58], [-0.0, 3.42, 12.63], [2.76, 1.61, 13.96], [0.5, 0.04, 16.4], [-0.02, 3.42, 16.55], [3.33, 0.62, 17.41], [0.0, 6.82, 6.74], [-2.95, 5.12, 8.1], [-2.95, 8.53, 9.13], [0.01, 6.82, 10.28], [8.87, 5.12, 11.58], [-2.83, 8.52, 12.59], [0.17, 6.72, 13.96], [8.61, 4.65, 16.41], [-2.62, 7.86, 16.05], [0.74, 7.72, 17.41], [8.87, 1.7, 6.74], [0.01, 10.24, 8.1], [5.91, 3.41, 9.13], [8.87, 1.7, 10.28], [0.0, 10.23, 11.58], [5.84, 3.31, 12.59], [8.87, 1.91, 13.96], [5.9, 0.01, 15.37], [5.14, 3.45, 16.05], [7.7, 1.92, 17.41], [5.91, 6.82, 6.74], [2.96, 5.12, 8.1], [2.96, 8.53, 9.13], [5.92, 6.82, 10.28], [2.96, 5.12, 11.58], [2.91, 8.64, 12.58], [5.91, 6.82, 13.64], [2.64, 5.56, 16.41], [3.34, 9.17, 16.04], [5.89, 6.83, 16.85], [5.9, 0.0, 29.1], [3.37, 0.49, 28.37], [-1.7, 8.29, 27.59], [-0.86, 5.85, 26.62], [3.36, 0.49, 25.7], [-1.7, 8.29, 24.79], [5.89, 0.0, 23.87], [3.36, 0.5, 22.96], [-1.71, 8.29, 22.05], [5.89, 0.0, 21.11], [3.37, 0.5, 20.24], [-1.71, 8.31, 19.29], [5.89, 0.0, 18.48], [2.52, 2.93, 29.1], [-0.01, 3.41, 28.37], [0.83, 0.98, 27.59], [-4.24, 8.78, 26.62], [-0.01, 3.42, 25.7], [0.83, 0.98, 24.79], [2.52, 2.93, 23.87], [-0.02, 3.42, 22.94], [0.83, 0.99, 22.05], [2.52, 2.95, 21.1], [-0.02, 3.41, 20.15], [0.88, 1.0, 19.27], [2.58, 3.07, 18.54], [-4.24, 8.78, 29.1], [5.05, 9.26, 28.37], [5.9, 6.82, 27.59], [6.74, 4.39, 26.62], [5.05, 9.27, 25.7], [5.89, 6.83, 24.79], [-4.24, 8.78, 23.87], [5.05, 9.27, 22.95], [5.89, 6.83, 22.1], [-4.22, 8.8, 21.16], [5.05, 9.26, 20.2], [5.89, 6.83, 19.49], [-4.31, 8.75, 18.62], [-0.86, 5.85, 29.1], [-3.39, 6.34, 28.37], [9.27, 3.9, 27.59], [10.12, 1.47, 26.62], [-3.39, 6.34, 25.7], [9.27, 3.9, 24.79], [-0.86, 5.85, 23.87], [-3.39, 6.34, 22.95], [9.28, 3.89, 22.05], [-0.88, 5.84, 21.1], [-3.39, 6.34, 20.2], [9.27, 3.84, 19.27], [-1.01, 5.84, 18.53], [10.12, 1.46, 29.1], [7.59, 1.95, 28.37], [2.52, 9.75, 27.59], [3.36, 7.32, 26.62], [7.58, 1.95, 25.7], [2.52, 9.75, 24.79], [10.11, 1.47, 23.87], [7.59, 1.95, 22.95], [2.52, 9.75, 22.05], [10.13, 1.45, 21.1], [7.59, 1.94, 20.24], [2.5, 9.73, 19.29], [10.2, 1.33, 18.53], [3.36, 7.31, 29.1], [0.83, 7.8, 28.37], [1.67, 5.36, 27.59], [2.52, 2.93, 26.62], [0.83, 7.8, 25.7], [1.67, 5.37, 24.79], [3.36, 7.32, 23.87], [0.82, 7.8, 22.96], [1.66, 5.36, 22.05], [3.33, 7.31, 21.16], [0.81, 7.8, 20.24], [1.62, 5.4, 19.27], [3.41, 7.27, 18.62], [6.74, 4.39, 29.1], [4.21, 4.88, 28.37], [5.05, 2.44, 27.59], [5.9, 0.0, 26.62], [4.21, 4.88, 25.7], [5.05, 2.44, 24.79], [6.74, 4.39, 23.87], [4.2, 4.87, 22.95], [5.05, 2.44, 22.05], [6.75, 4.37, 21.16], [4.21, 4.88, 20.2], [5.07, 2.43, 19.29], [6.75, 4.46, 18.62]], "relaxed_positions_A": [[2.96, 1.7, 6.74], [-5.9, 10.24, 8.1], [0.0, 3.41, 9.13], [2.96, 1.7, 10.28], [5.91, 10.23, 11.58], [-0.02, 3.42, 12.59], [2.74, 1.6, 13.9], [0.54, 0.01, 16.43], [-0.02, 3.42, 16.53], [3.35, 0.61, 17.41], [0.0, 6.82, 6.74], [-2.95, 5.12, 8.1], [-2.95, 8.53, 9.13], [0.01, 6.82, 10.28], [8.87, 5.12, 11.58], [-2.86, 8.53, 12.55], [0.16, 6.72, 13.9], [8.58, 4.63, 16.44], [-2.61, 7.87, 15.99], [0.72, 7.73, 17.41], [8.87, 1.7, 6.74], [0.01, 10.24, 8.1], [5.91, 3.41, 9.13], [8.87, 1.7, 10.28], [0.0, 10.23, 11.58], [5.83, 3.32, 12.56], [8.85, 1.94, 13.9], [5.89, 0.0, 15.41], [5.12, 3.43, 15.99], [7.69, 1.9, 17.42], [5.91, 6.82, 6.74], [2.96, 5.12, 8.1], [2.96, 8.53, 9.13], [5.92, 6.82, 10.28], [2.96, 5.12, 11.58], [2.89, 8.64, 12.57], [5.89, 6.84, 13.64], [2.66, 5.6, 16.43], [3.33, 9.21, 16.0], [5.88, 6.82, 16.83], [5.89, 0.0, 29.15], [3.36, 0.49, 28.42], [-1.7, 8.29, 27.63], [-0.86, 5.85, 26.66], [3.36, 0.49, 25.74], [-1.7, 8.29, 24.83], [5.89, 0.0, 23.91], [3.36, 0.5, 22.99], [-1.7, 8.29, 22.09], [5.89, 0.01, 21.16], [3.36, 0.5, 20.28], [-1.71, 8.31, 19.33], [5.89, 0.01, 18.56], [2.52, 2.93, 29.15], [-0.01, 3.42, 28.42], [0.83, 0.98, 27.63], [-4.24, 8.78, 26.66], [-0.02, 3.42, 25.74], [0.83, 0.98, 24.83], [2.52, 2.93, 23.91], [-0.01, 3.42, 22.97], [0.83, 0.99, 22.08], [2.52, 2.94, 21.15], [-0.02, 3.42, 20.2], [0.87, 1.0, 19.3], [2.57, 3.05, 18.59], [-4.24, 8.78, 29.15], [5.05, 9.26, 28.42], [5.9, 6.83, 27.63], [6.74, 4.39, 26.66], [5.05, 9.27, 25.74], [5.89, 6.83, 24.83], [-4.24, 8.78, 23.91], [5.05, 9.27, 22.98], [5.89, 6.83, 22.12], [-4.23, 8.8, 21.19], [5.04, 9.28, 20.23], [5.89, 6.83, 19.49], [-4.28, 8.74, 18.67], [-0.86, 5.85, 29.15], [-3.39, 6.34, 28.42], [9.27, 3.9, 27.63], [10.12, 1.47, 26.66], [-3.39, 6.34, 25.74], [9.27, 3.9, 24.83], [-0.86, 5.85, 23.91], [-3.39, 6.34, 22.99], [9.28, 3.9, 22.08], [-0.87, 5.85, 21.15], [-3.38, 6.34, 20.23], [9.26, 3.86, 19.31], [-1.0, 5.85, 18.59], [10.12, 1.47, 29.15], [7.59, 1.95, 28.42], [2.52, 9.75, 27.63], [3.36, 7.32, 26.66], [7.58, 1.95, 25.74], [2.52, 9.75, 24.83], [10.11, 1.47, 23.91], [7.59, 1.95, 22.99], [2.52, 9.76, 22.08], [10.13, 1.47, 21.15], [7.59, 1.94, 20.28], [2.5, 9.74, 19.33], [10.19, 1.37, 18.59], [3.36, 7.31, 29.15], [0.83, 7.8, 28.42], [1.67, 5.36, 27.63], [2.52, 2.93, 26.66], [0.83, 7.8, 25.74], [1.67, 5.37, 24.83], [3.36, 7.32, 23.91], [0.82, 7.8, 22.99], [1.66, 5.36, 22.08], [3.35, 7.32, 21.19], [0.81, 7.81, 20.29], [1.63, 5.4, 19.3], [3.41, 7.3, 18.67], [6.74, 4.39, 29.15], [4.21, 4.88, 28.42], [5.05, 2.44, 27.63], [5.9, 0.0, 26.66], [4.21, 4.88, 25.74], [5.05, 2.44, 24.83], [6.74, 4.39, 23.91], [4.2, 4.87, 22.99], [5.05, 2.44, 22.09], [6.75, 4.38, 21.19], [4.2, 4.87, 20.23], [5.06, 2.44, 19.33], [6.72, 4.45, 18.67]], "largest_force_eV_per_A": 0.019}, "notes_on_the_results": {"warnings": ["The joined cell has rearranged, moving an atom of Mg in SrMg by 1.4 Å, and another search could end elsewhere."]}, "run_times": ["structure search with the learned potential PET-MAD and D3 (131 atoms): 221 s on 16 vCPUs (AMD EPYC).", "r²SCAN+rVV10 relaxation of a slab in our DFT code, 5 runs (40 to 131 atoms): 37 to 411 s each on 16 vCPUs (AMD EPYC, Intel Xeon).", "r²SCAN+rVV10 single point of a slab in our DFT code, 2 runs (131 atoms): 278 to 317 s each on 60 vCPUs (Intel Xeon).", "r²SCAN+rVV10 single point of a slab in our DFT code, 3 runs (40 to 91 atoms): 28 to 139 s each on 16 vCPUs (AMD EPYC)."]}